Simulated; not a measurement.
{"formula": "Sr2RhZn", "space_group": "Amm2", "property": "electric field gradients and quadrupole couplings", "method": {"name": "r²SCAN", "program": "dft", "known_error": "In our tests on 74 crystals, 83 quadrupole couplings of various elements lay typically 10% from the measured ones, and within 25% four times in five, though small ones can be far off."}, "notes": ["The gradients are for atoms at rest. Vzz is the tensor's principal value of largest size. A coupling is the size of eQVzz/h, for the isotope's tabulated quadrupole moment Q (Stone, IAEA, INDC(NDS)-0833, 2021). A site's number counts its element's sites in the structure's order."], "caution": "Some of these results are doubtful; see the notes after them.", "values": {"sites": {"Sr1": {"Vzz_1e21_V_per_m2": 3.44, "asymmetry": 0.46, "isotope": "87Sr", "quadrupole_coupling_size_MHz": 25.3, "highest_NQR_line_MHz": 4.15}, "Sr2": {"Vzz_1e21_V_per_m2": -3.71, "asymmetry": 0.5, "isotope": "87Sr", "quadrupole_coupling_size_MHz": 27.4, "highest_NQR_line_MHz": 4.47}, "Rh": {"Vzz_1e21_V_per_m2": 2.72, "asymmetry": 0.45}, "Zn": {"Vzz_1e21_V_per_m2": -6.47, "asymmetry": 0.61, "Vzz_axis": "along a", "isotope": "67Zn", "quadrupole_coupling_size_MHz": 19.1, "highest_NQR_line_MHz": 5.39}}}, "structure": {"cell": {"a": 4.369, "b": 4.521, "c": 11.47}, "sites": [["Sr", "2a", 0, 0, 0], ["Sr", "2b", 0.5, 0, 0.279], ["Rh", "2a", 0, 0, 0.6884], ["Zn", "2b", 0.5, 0, 0.5839]], "relaxed_in": "r²SCAN", "starting_structure": "a calculated one from the Alexandria database"}, "ground_state": {"method": "r²SCAN", "program": "dft", "energy_above_hull_meV_per_atom": 53, "magnetic_order": "none"}, "notes_on_the_results": {"notes": ["At Sr1, Sr2 and Rh, a coarser mesh of k-points may change the gradient by up to a quarter, or by 0.04 × 10²¹ V/m² where it is small.", "The remaining notes are on the crystal's structure and ground state.", "The crystal lies 53 meV per atom above another structure of this formula, one from Alexandria in space group R3m."]}, "run_times": {"this_property": ["r²SCAN single point with electric field gradients, 2 runs (4 atoms): 21 s (3,600 k-points) and 78 s (9,000 k-points) on 16 vCPUs (Intel Xeon)."]}}